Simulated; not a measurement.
{"film": "CoSi2", "face": "CoSi₂(110)", "precursor": "Co(iPr-amd)2", "co_reactants": ["SiH3N(CH3)2"], "abbreviations": {"HiPr-amd": "N,N'-diisopropylacetamidine, C8H18N2", "iPr-amd": "N,N'-diisopropylacetamidinate, C8H17N2"}, "about": "A calculated cycle of thermal atomic layer deposition (ALD), in growth on one face of the film itself, so it says nothing of nucleation on another material. Its values are calculated, and use a measurement only where they say so. The precursor and the process may never have been tried, and volatility wasn't calculated. * marks an adsorbed species, (g) a gas and (s) a solid. Formulas show which atoms are joined, and no multiple bonds.", "caveat": "In rev-vdW-DF2's tests of this slab with Cl, CO and an adatom, a finer k-mesh than the energies' moved an energy of adsorption by up to 0.03 eV (1.8%), a wider cell (where the site was the same) by 0.02 eV (1.3%), and more held layers by 0.03 eV (1.8%), where the percentages are of those energies' mean size.", "series": ["Thermal ALD on CoSi₂(110) with SiH3N(CH3)2, in which the metal's precursor changes", "Thermal ALD on CoSi₂(110) from Co(iPr-amd)2, in which the co-reactant changes", "Thermal ALD from Co(iPr-amd)2 and SiH3N(CH3)2, in which the film or its face changes"], "conditions": "Co(iPr-amd)2 at 10 Pa for 2 s, then SiH3N(CH3)2 at 100 Pa for 10 s, each followed by 5 s in vacuum.", "method": {"slab": "The slab was cut from the crystal at rev-vdW-DF2's lattice (a = 5.349 Å), and is 7.6 Å thick, with its lowest 60% of atoms held and Co and Si outermost. In rev-vdW-DF2 its surface energy is 16% above that of the lowest face that was tried, (111), at chemical potentials midway between those of the film's equilibria with its two neighbouring solids.", "dft": "Plane-wave PAW DFT in our DFT code. Each adsorbed fragment and each step was calculated alone on a slab about 11 to 14 Å wide. Learned potentials proposed poses and paths, and rev-vdW-DF2 gave the structures and the adsorbates' harmonic vibrations. r²SCAN+rVV10, optB88-vdW and RPBE are single points on those. optB88-vdW is close kin to rev-vdW-DF2, so their agreement shows little. RPBE has no dispersion, and can leave a molecule unbound on those structures, which acts as a false barrier to its landing, so its kinetics means little for bulky precursors.", "network": "The steps were listed by rule: the loss of each ligand, the scissions of small fragments, chosen transfers of H and of ligands, and the ways to volatile products. A step outside that list may be faster. A metal complex or silane that any of our cycles doses is taken only in the pose in which it lands, even where a step makes it on the face. Some have a form that is lower by 0.2 to about 2 eV, so such a step can be far too slow. A larger ligand breaks down only by the one or two routes that a rough search with the learned potential PET-MAD found easiest, and takes H in one order. That choice matters: for one Ru precursor, adding other cycles' carbon fragments cut the growth 7 to 600 times, and the precursor's own deposition thousands of times.", "rates": "Harmonic transition-state theory, on the adsorbates' own modes less a saddle's lowest, with those under 50 cm⁻¹ raised to that, and ideal gases with their full entropy. There's no tunnelling, and equivalent paths count once. Diffusion and a molecule's landing in its adsorbed state are assumed to have no barrier. An atom joins or leaves a solid, with no barrier, as a bare adatom. On a flat face a lone one usually lies well above the solid, so the last ligand may leave more easily at a real step or island. A metal atom can also do so with one of the face's O, as at a kink, and in a further run with one halogen. Either can give etching, which may or may not be real. Where DFT's layers of a compound film's own elements, or of Al or Zn, gather into islands, atoms also pass straight between those and the solids, which can speed etching as well as growth, though a step's values are a lone adatom's. Other atoms first have to leave theirs.", "simulation": "Our own mean-field rate equations, with 15 sites a nm² and nothing fitted to measurements, ran from the clean face for up to 100 cycles. Residues can go on building up for thousands, so even a growth that isn't marked as still changing may later fall, or stop. By-products never return, one with a metal, Si or B but no C or H leaves no faster than its vapour pressure in that functional allows (where it isn't also a reactant, and the calculated solids and 100 Pa of O2 can make it up; RPBE's is often many powers of ten above the others', and can give false etching), and the face keeps its structure. In a cycle, residues stay on top and block the face, and a solid that their chemical potentials favour is only noted. The precursor was also run by itself, on the steps that all its cycles on this face share, and once more with its metal's carbides, nitrides, oxides and phosphides free to grow and one atomic layer of the film within reach. Any carbon of its own can also become graphite, with no barrier, in a third such run, and in no other. In those three its own O, and its N except on a nitride, are crowded as its other fragments are. No other solid has a surface of its own, so the model can miss the growth of an oxide that ends a real window. The cycles ended sooner only where they repeated exactly, or were very slow to integrate. Any others are marked as still changing if their deposit varied by over 5% plus 0.005 atoms a nm² in the last 30, unless they swing. A swing's mean can depend on the time steps. The metal and each calculated compound of the film's two elements can grow, with no barrier to nucleation or to mixing, though a bare metal atom reaches a compound only through its pure solid, and one atomic layer of the earlier film can react in each cycle, or in the whole of a reactant's run by itself. Many windows rest on that depth. Si or B that nothing takes up stays adsorbed, so its dose limits itself by assumption. Bare foreign adatoms that are under 1e-20 a site name no solid, unless the face also holds islands of them, or bare carbon chains.", "crowding": "A fragment's binding weakens as in DFT's layers of it, or of one with the same two or more atoms other than H, and steeply beyond the densest, which a small cell can make too sharp for a large ligand. Any other, and NH3, is raised by the layer's spreading pressure times its van der Waals footprint, and if it's volatile by at most its binding. Any attraction in DFT's layers is left out, unless single atoms gather into islands. A gas with a calculated vapour pressure counts as volatile above 1e-4 Pa, a sharp switch that can itself start or stop the growth. Only this cycle's own layers lend their curves, so another cycle on this face may crowd the same fragment differently. A molecule that may lie on top of the layer takes almost no room, so one that evaporates slowly can pile up past a layer. A metal complex's saddle is raised as its reactants are, and any other by the mean of its two sides. There are no hydrogen bonds between unlike species, so NH3 and H2O are hindered too much. In 5678 of our rev-vdW-DF2 calculations of a fragment or a saddle in a layer of another, made after this rule was chosen, the mean rise was 0.52 eV, and 0.80 eV by this rule, whose mean error was 0.50 eV (77% of the rises' mean size). 40% of those layers were of O, CO, Cl or F, and 75% on pure metals. A full layer can jam, since a step's products need their whole size in it, which can give a false lack of growth. Growth can be very sensitive to those sizes: making one residue 7% smaller cut one cycle's a hundredfold, and giving fragments that differ only in H their own sizes, in place of one, moved some onsets by over 200 K, in several functionals alike. The model also assumes that H crowds only H, that bare metal atoms crowd only each other, that a co-reactant's own O, N, halogen, Si, B, Al or Zn species crowd only each other (but for O beside a halide or oxide precursor), and that all the rest crowd each other. In DFT's layers those groups do crowd each other. The assumption stands in for a real layer's defects and for reactions on top of it, so the groups' amounts can add up to more than a real face holds. One further run has a single group. Where a layer was calculated in two cells, and its lone fragment binds more strongly in the wider one than in the narrower, that gain is left out, as is any smaller repulsion."}, "checks_against_measurements": ["This model missed our pass mark against published processes (70% of each outcome right, and temperatures within 50 K, better than guessing their median and 75% in order). So did an earlier version, whose cases guided its changes. It ran at its own doses, on flat faces, and is fitted to no case, but wasn't built blind to any. Growth counted, self-limited or not, at any temperature that the paper tried, unless one foreign solid stayed favoured. The figures are rev-vdW-DF2's. Its new cases are too few for a pass. Of 6 processes that grew the metal, it grew it in 3, but all of those are just old cases with one more dose. In 6 that grew an oxide or a nitride, it grew no metal, but nothing else either. For 7 precursors, its temperatures of decomposition were a mean 219 K from the published ones (42% of the absolute temperature; +162 K with its sign), or 120 K (23%; +40 K) if their carbon can become graphite, against 85 K for guessing their median. Many of the published ones are only upper bounds, and one is disputed. On the old cases, which are no test of the changes, it grew the metal in 19 of the 24 that did (RPBE in 4, and rev-vdW-DF2 in 2 if every adsorbate crowds every other), and wrongly in 3 of the 11 that didn't. It was off by 78 K (16%; +58 K) in 18 lowest reported temperatures of growth, against 47 K for guessing, and by 267 K (50%; +255 K) in 8 of decomposition, or 126 K (24%; +37 K) with graphite, against 86 K. Temperatures outside 50 to 650 °C count as those ends, and without graphite 9 of the 15 precursors didn't decompose below 650 °C. Most of the processes that grew the metal burn the ligands of Ru, Rh or Ir, and none confirms the model's growth from a chloride, or of a silicide or an aluminide.", "The model also missed our pass mark on published processes for Co, Cu, Ni, Pt, W and four nitrides, with no silicide or aluminide among them. They were listed beforehand, but the model was then changed after runs on closely related cycles, and a few weren't calculated. In rev-vdW-DF2 it grew the metal in 13 of 15 that did (7 if every adsorbate crowds every other, and 4 in RPBE), though two of those were only a Cu precursor's own decomposition. The count stayed at 13 until more of nitrogen's steps were added, which made it 14, but that came after these results had been seen, so the gain is no test. It grew the metal in just 2 of 12 more that had been set aside as poorer tests. It grew a conducting nitride in 2 of 10 that did, and only from 450 °C. Of 28 that gave an oxide, another nitride or nothing, it wrongly grew the conductor in 11 (4 with that crowding), and nothing in 14. With O₂ or O₃ as the only co-reactant, all 12 processes of Co, Cu, Ni and W really gave oxides, but it gave the metal in 7. It was off by a mean 122 K (23% of the absolute temperature; +89 K with its sign) in 11 lowest reported temperatures of growth, most of all on the nitrides, against 79 K for guessing their median. In 11 temperatures of decomposition, many only bounds and none on Cu or Ni, it was off by 264 K (51%; +264 K), or 135 K (26%; +84 K) with graphite, against 66 K. Those figures count as 650 °C the 2 that didn't grow below that, and the 7 that didn't decompose (1 with graphite).", "Against the tabulated enthalpies of 26 whole reactions of 12 precursors (halides, carbonyls and RuO₄), for each molecule of precursor, the mean absolute error was 1.57 eV (47% of the mean size) in rev-vdW-DF2, 1.59 (47%) in r²SCAN+rVV10, 1.94 (57%) in optB88-vdW and 1.76 (52%) in RPBE. Every one was too far uphill in every method, so the methods' spread doesn't show this error. VASP repeated three of them in all but RPBE, and was a further 0.05 to 0.36 eV uphill (2% to 13% of the error). In rev-vdW-DF2, 93 differences between them of over 0.3 eV (5.1 on average) were 15% off, and 95% had the right sign. So rev-vdW-DF2 missed our pass mark (0.5 eV and 15%). For 3 that burn two precursors' ligands, the mean absolute error was 5.53 eV (8.9% of the mean size) in rev-vdW-DF2, 4.46 (7.1%) in r²SCAN+rVV10, 5.67 (9.1%) in optB88-vdW and 4.88 (7.8%) in RPBE. So rev-vdW-DF2 missed our pass mark (the same).", "Against 15 barriers of small molecules on Ru, Rh, Ir and NiAl, derived from measurements (three are those of functionals that match molecular beams, one of them RPBE), the mean absolute error was 0.41 eV (46% of the mean size) in rev-vdW-DF2, 0.50 (55%) in r²SCAN+rVV10, 0.35 (39%) in optB88-vdW and 0.16 (18%) in RPBE. On average rev-vdW-DF2 put the 7 from the gas 0.56 eV (77%) too low, the 5 splittings on the surface 0.29 eV (31%) too low and the 3 recombinations 0.28 eV (22%) too high. In rev-vdW-DF2, 29 differences between them of over 0.2 eV (0.87 on average) were 58% off, and 86% had the right sign. So rev-vdW-DF2 missed our pass mark (0.2 eV and 25%, with differences under 50% off and 85% right in sign). RPBE met it. Trends between faces are barely tested. No measured case had a halogen, a precursor or a large ligand, or was on Mo or a silicide.", "Against 9 binding energies of H, O and small molecules on Ru, Rh and Ir, derived from measurements, the mean absolute error was 0.33 eV (29% of the mean size) in rev-vdW-DF2, 0.49 (43%) in r²SCAN+rVV10, 0.33 (29%) in optB88-vdW and 0.29 (25%) in RPBE. In rev-vdW-DF2, all of them were too strong. RPBE's error is mostly that of NH₃ and two alkanes, which it binds too weakly or not at all. In rev-vdW-DF2, 7 differences between them of over 0.2 eV (0.61 on average) were 25% off, and 100% had the right sign. So rev-vdW-DF2 missed our pass mark (0.2 eV and 25%, with differences under 50% off and 85% right in sign). Trends between faces are barely tested. No measured case had a halogen, a precursor or a large ligand, or was on Mo or a compound."], "this_network": {"fragments": 90, "steps": {"with a saddle": 124, "with no saddle on their lowest proposed path": 1, "with an estimated top": 1, "dropped, since a fragment of theirs falls apart by itself": 1}, "layers": 16}, "how_steps_are_given": "Each functional's list is the reaction energy and the barrier (electronic, in eV), and log10 of the rate constant per second at 200, 300 and 400 °C. All are for the bare face, and count from reactants that lie apart, so crowding changes them. A rate is the constant times each reactant's coverage, and a landing's is for one site at its dose's pressure. The bonds and the prefactor are rev-vdW-DF2's, and the prefactor goes with the electronic barrier at 300 °C. The lists of fastest steps rank only scissions, chosen transfers and desorption, and not additions or most other reverse steps, which may be faster.", "cycle": {"simulation": "rev-vdW-DF2's at 400 °C", "outcome": "no growth of CoSi2, with solid C favoured", "route": "A closed route for one unit of film, which doesn't run at any useful rate. It's pieced together from the commonest steps in any of that simulation's cycles, with a preference for taking up a co-reactant and for ordinary by-products.", "net": {"reaction": "Co(iPr-amd)2(g) + 2 SiH3N(CH3)2(g) → CoSi2(s) + 4 CH2CNCCH(g) + 2 CH3NCH2(g) + 15 H2(g)", "electronic energy, and free energy at 200, 300 and 400 °C with each gas at 1 bar, in eV": {"rev-vdW-DF2": [23.4, 7.87, 5.33, 2.75], "r²SCAN+rVV10": [26.52, 10.99, 8.45, 5.87], "optB88-vdW": [23.52, 7.99, 5.45, 2.87], "RPBE": [21.31, 5.78, 3.24, 0.66]}, "agreement": "The functionals agree on the sign at 300 °C, where they differ by up to 5.21 eV, or 93% of its mean size.", "by_other_methods": {"about": "Enthalpy at 298 K, partly from measurement. The gases and the solid's free atoms are in each method, in Gaussians, with rev-vdW-DF2's vibrations. The atoms condense by their elements' measured enthalpies of sublimation (CRC Handbook, 2000), and a compound forms from its elements in rev-vdW-DF2. It has no spin–orbit coupling, whose lowering of a heavy atom would put deposition further downhill. No rate or simulation uses it. Against the tabulated enthalpies of 12 reductions of gaseous halides and oxides by H₂, the mean absolute error was 0.46 eV (20% of the mean size) in ωB97M-V, 0.55 (23%) in ωB97M(2) and 0.35 (15%) in CCSD(T). So ωB97M-V missed our pass mark (0.5 eV and 15%). On the 26 reactions by which the slabs' methods were checked, the mean absolute error was 0.72 eV (21% of the mean size) in ωB97M-V, 0.85 (25%) in ωB97M(2) and 0.32 (9.4%) in CCSD(T). On the 3 that burn ligands, the mean absolute error was 1.68 eV (2.7% of the mean size) in ωB97M-V, 1.68 (2.7%) in ωB97M(2) and 0.32 (2.1%) in CCSD(T) (on the 1 that gave a value). No scored case had Rh or Ir. The double hybrid ωB97M(2) can break down on Ni and Co complexes: it gives 4.0 eV for Ni(CO)4 → Ni + 4 CO, over twice CCSD(T)'s 1.9. No scored case had Co.", "enthalpy_at_25_°C_eV": {"ωB97M-V": 22.83, "ωB97M(2)": 23.13}}}, "doses": [{"dose": "Co(iPr-amd)2", "sum": "Co(iPr-amd)2(g) + 2 Si* → CoSi2(s) + 4 CH2CNCCH(g) + 11 H2(g)", "steps": [{"step": "Co(iPr-amd)2(g) → Co(iPr-amd)2*", "rev-vdW-DF2": [-2.75, 0.0, 3.6, 3.6, 3.6], "r²SCAN+rVV10": [-2.38, 0.0, 3.6, 3.6, 3.6], "optB88-vdW": [-2.88, 0.0, 3.6, 3.6, 3.6], "RPBE": [0.94, 0.94, -16.7, -14.8, -13.4]}, {"step": "Co(iPr-amd)2* → Co(iPr-amd)* + iPr-amd*", "note": "Its top is the highest of several saddles. In DFT further bonds parted beyond its top.", "rev-vdW-DF2": [-3.17, 0.55, 7.4, 8.4, 9.0], "r²SCAN+rVV10": [-3.31, 0.33, 9.7, 10.2, 10.6], "optB88-vdW": [-2.94, 0.47, 8.2, 9.0, 9.6], "RPBE": [-3.39, 0.47, 8.2, 9.0, 9.6], "bonds_at_the_saddle": "Co–N 3.02 Å", "log10_prefactor": 13.1}, {"step": "Co(iPr-amd)* → Co* + iPr-amd*", "rev-vdW-DF2": [-0.39, 0.38, 8.5, 9.1, 9.6], "r²SCAN+rVV10": [-0.41, 0.37, 8.6, 9.2, 9.7], "optB88-vdW": [-0.41, 0.4, 8.3, 9.0, 9.5], "RPBE": [-0.44, 0.56, 6.6, 7.5, 8.2], "bonds_at_the_saddle": "Co–N 2.32 Å", "log10_prefactor": 12.5}, {"step": "iPr-amd* → CH3CH(CH3)NCCH3* + CH3CH(CH3)N*", "times": "2", "rev-vdW-DF2": [-1.03, 0.7, 5.8, 7.0, 7.8], "r²SCAN+rVV10": [-1.13, 0.62, 6.7, 7.7, 8.4], "optB88-vdW": [-1.13, 0.71, 5.7, 6.9, 7.7], "RPBE": [-1.1, 0.91, 3.5, 5.1, 6.2], "bonds_at_the_saddle": "C–N 1.94 Å", "log10_prefactor": 13.1}, {"step": "CH3CH(CH3)NCCH3* → CH3CH(CH2)NCCH3* + H*", "times": "2", "rev-vdW-DF2": [0.25, 0.86, 4.8, 6.2, 7.2], "r²SCAN+rVV10": [0.1, 0.82, 5.2, 6.5, 7.5], "optB88-vdW": [0.34, 0.96, 3.7, 5.3, 6.4], "RPBE": [0.44, 1.01, 3.2, 4.9, 6.1], "bonds_at_the_saddle": "C–H 1.59 Å", "log10_prefactor": 13.7}, {"step": "CH3CH(CH2)NCCH3* → CH3C(CH2)NCCH3* + H*", "times": "2", "rev-vdW-DF2": [0.32, 0.91, 4.5, 5.9, 6.9], "r²SCAN+rVV10": [0.3, 0.96, 3.9, 5.4, 6.5], "optB88-vdW": [0.33, 0.98, 3.7, 5.3, 6.3], "RPBE": [0.48, 1.15, 1.9, 3.8, 5.1], "bonds_at_the_saddle": "C–H 1.49 Å", "log10_prefactor": 13.9}, {"step": "CH3C(CH2)NCCH3* → CH3CNC(CH2)CH2* + H*", "times": "2", "rev-vdW-DF2": [0.1, 0.63, 7.8, 8.7, 9.4], "r²SCAN+rVV10": [-0.12, 0.45, 9.8, 10.4, 10.8], "optB88-vdW": [0.21, 0.82, 5.8, 7.1, 8.0], "RPBE": [0.32, 0.81, 5.9, 7.2, 8.1], "bonds_at_the_saddle": "C–H 1.48 Å", "log10_prefactor": 14.3}, {"step": "CH3CNC(CH2)CH2* → CH2C(CH2)NCCH2* + H*", "times": "2", "rev-vdW-DF2": [0.21, 0.58, 7.2, 8.2, 8.8], "r²SCAN+rVV10": [0.06, 0.51, 8.0, 8.8, 9.4], "optB88-vdW": [0.31, 0.68, 6.2, 7.3, 8.1], "RPBE": [0.33, 0.8, 4.9, 6.3, 7.2], "bonds_at_the_saddle": "C–H 1.54 Å", "log10_prefactor": 13.3}, {"step": "CH2C(CH2)NCCH2* → CH2CNCCH2* + CH2*", "times": "2", "rev-vdW-DF2": [-0.09, 1.37, -0.5, 2.0, 3.7], "r²SCAN+rVV10": [-0.14, 1.38, -0.6, 1.9, 3.6], "optB88-vdW": [-0.13, 1.43, -1.1, 1.5, 3.2], "RPBE": [-0.11, 1.42, -1.0, 1.5, 3.3], "bonds_at_the_saddle": "C–C 2.17 Å", "log10_prefactor": 14.0}, {"step": "CH2CNCCH2* → CH2CNCCH* + H*", "times": "2", "rev-vdW-DF2": [0.51, 0.89, 4.6, 6.0, 7.1], "r²SCAN+rVV10": [0.38, 0.85, 5.0, 6.3, 7.3], "optB88-vdW": [0.57, 0.98, 3.6, 5.2, 6.4], "RPBE": [0.66, 1.04, 3.0, 4.7, 5.9], "bonds_at_the_saddle": "C–H 1.71 Å", "log10_prefactor": 13.8}, {"step": "CH3CH(CH3)N* → CH3CH(CH2)N* + H*", "times": "2", "rev-vdW-DF2": [0.39, 1.16, 1.3, 3.3, 4.6], "r²SCAN+rVV10": [0.17, 1.17, 1.1, 3.1, 4.5], "optB88-vdW": [0.52, 1.25, 0.3, 2.4, 3.9], "RPBE": [0.69, 1.32, -0.4, 1.8, 3.4], "bonds_at_the_saddle": "C–H 1.62 Å", "log10_prefactor": 13.4}, {"step": "CH3CH(CH2)N* → CH3CH(CH)N* + H*", "times": "2", "rev-vdW-DF2": [0.05, 0.44, 9.5, 10.1, 10.6], "r²SCAN+rVV10": [0.04, 0.47, 9.1, 9.8, 10.4], "optB88-vdW": [0.02, 0.46, 9.2, 9.9, 10.4], "RPBE": [0.14, 0.49, 8.9, 9.7, 10.2], "bonds_at_the_saddle": "C–H 1.79 Å", "log10_prefactor": 14.0}, {"step": "CH3CH(CH)N* → CH3C(CH)N* + H*", "times": "2", "rev-vdW-DF2": [-0.01, 0.7, 7.6, 8.6, 9.3], "r²SCAN+rVV10": [-0.18, 0.65, 8.0, 9.0, 9.7], "optB88-vdW": [0.06, 0.8, 6.5, 7.7, 8.6], "RPBE": [-0.01, 0.7, 7.5, 8.5, 9.3], "bonds_at_the_saddle": "C–H 1.48 Å", "log10_prefactor": 14.7}, {"step": "CH3C(CH)N* → CH2C(CH)N* + H*", "times": "2", "rev-vdW-DF2": [0.02, 0.98, 3.6, 5.2, 6.3], "r²SCAN+rVV10": [-0.2, 1.01, 3.3, 4.9, 6.1], "optB88-vdW": [0.13, 1.01, 3.3, 4.9, 6.0], "RPBE": [0.29, 1.11, 2.3, 4.1, 5.3], "bonds_at_the_saddle": "C–H 1.74 Å", "log10_prefactor": 13.8}, {"step": "CH2C(CH)N* → CHC(CH)N* + H*", "times": "2", "rev-vdW-DF2": [0.32, 0.62, 7.8, 8.8, 9.5], "r²SCAN+rVV10": [0.28, 0.67, 7.3, 8.4, 9.1], "optB88-vdW": [0.33, 0.66, 7.4, 8.4, 9.2], "RPBE": [0.36, 0.68, 7.2, 8.3, 9.1], "bonds_at_the_saddle": "C–H 1.82 Å", "log10_prefactor": 14.2}, {"step": "CHC(CH)N* → CHCCH* + N*", "times": "2", "rev-vdW-DF2": [1.44, 1.8, -5.5, -2.2, 0.1], "r²SCAN+rVV10": [1.45, 1.96, -7.2, -3.6, -1.1], "optB88-vdW": [1.28, 1.68, -4.2, -1.1, 1.0], "RPBE": [1.28, 1.81, -5.6, -2.3, 0.1], "bonds_at_the_saddle": "C–N 2.13 Å", "log10_prefactor": 13.6}, {"step": "CHCCH* → CHCC* + H*", "times": "2", "rev-vdW-DF2": [0.08, 0.76, 6.5, 7.7, 8.5], "r²SCAN+rVV10": [-0.1, 0.75, 6.6, 7.8, 8.7], "optB88-vdW": [0.15, 0.85, 5.5, 6.9, 7.9], "RPBE": [0.29, 0.97, 4.2, 5.8, 7.0], "bonds_at_the_saddle": "C–H 1.62 Å", "log10_prefactor": 14.4}, {"step": "CHCC* → C2* + CH*", "times": "2", "rev-vdW-DF2": [0.5, 1.64, -4.0, -1.0, 1.1], "r²SCAN+rVV10": [0.31, 1.75, -5.1, -2.0, 0.3], "optB88-vdW": [0.46, 1.6, -3.5, -0.6, 1.4], "RPBE": [0.43, 1.61, -3.6, -0.7, 1.3], "bonds_at_the_saddle": "C–C 2.26 Å", "log10_prefactor": 13.4}, {"step": "C2* → 2 C*", "rev-vdW-DF2": [0.64, 1.59, -3.5, -0.6, 1.4], "r²SCAN+rVV10": [0.49, 1.84, -6.2, -2.8, -0.5], "optB88-vdW": [0.66, 1.55, -3.1, -0.3, 1.7], "RPBE": [0.55, 1.69, -4.5, -1.5, 0.7], "bonds_at_the_saddle": "C–C 2.17 Å", "log10_prefactor": 13.3}, {"step": "CH2* → CH* + H*", "rev-vdW-DF2": [0.41, 1.3, 0.5, 2.7, 4.3], "r²SCAN+rVV10": [0.22, 1.42, -0.8, 1.7, 3.4], "optB88-vdW": [0.49, 1.29, 0.6, 2.8, 4.4], "RPBE": [0.45, 1.3, 0.5, 2.7, 4.3], "bonds_at_the_saddle": "C–H 1.68 Å", "log10_prefactor": 14.1}, {"step": "CH2* + CH* → CH2CH*", "rev-vdW-DF2": [0.04, 1.2, 0.1, 2.3, 3.9], "r²SCAN+rVV10": [0.27, 1.44, -2.5, 0.2, 2.1], "optB88-vdW": [0.04, 1.18, 0.2, 2.5, 4.0], "RPBE": [0.04, 1.23, -0.3, 2.0, 3.6], "bonds_at_the_saddle": "C–C 2.06 Å", "log10_prefactor": 12.9}, {"step": "CH2CH* → CH2C* + H*", "rev-vdW-DF2": [0.72, 1.28, 1.6, 3.8, 5.4], "r²SCAN+rVV10": [0.72, 1.31, 1.4, 3.6, 5.2], "optB88-vdW": [0.64, 1.31, 1.4, 3.6, 5.2], "RPBE": [0.76, 1.31, 1.4, 3.6, 5.2], "bonds_at_the_saddle": "C–H 1.74 Å", "log10_prefactor": 15.1}, {"step": "C2* + H* → CHC*", "rev-vdW-DF2": [-0.43, 0.86, 4.5, 6.0, 7.1], "r²SCAN+rVV10": [-0.31, 1.09, 2.0, 4.0, 5.4], "optB88-vdW": [-0.41, 0.9, 4.0, 5.7, 6.8], "RPBE": [-0.49, 0.81, 5.0, 6.4, 7.5], "bonds_at_the_saddle": "C–H 1.61 Å", "log10_prefactor": 13.6}, {"step": "CHC* + H* → CH2C*", "rev-vdW-DF2": [-0.41, 0.75, 5.0, 6.4, 7.4], "r²SCAN+rVV10": [-0.14, 0.82, 4.3, 5.8, 6.9], "optB88-vdW": [-0.56, 0.8, 4.6, 6.0, 7.0], "RPBE": [-0.53, 0.68, 5.8, 7.1, 8.0], "bonds_at_the_saddle": "C–H 1.55 Å", "log10_prefactor": 13.0}, {"step": "C* + N* → CN*", "times": "2", "rev-vdW-DF2": [-0.33, 1.0, 2.4, 4.3, 5.5], "r²SCAN+rVV10": [-0.25, 1.32, -1.0, 1.5, 3.2], "optB88-vdW": [-0.24, 1.02, 2.3, 4.1, 5.4], "RPBE": [-0.41, 1.07, 1.7, 3.7, 5.0], "bonds_at_the_saddle": "C–N 2.11 Å", "log10_prefactor": 13.1}, {"step": "CN* + CH* → CHCN*", "times": "2", "rev-vdW-DF2": [-0.31, 0.92, 3.3, 5.0, 6.2], "r²SCAN+rVV10": [-0.13, 1.23, 0.0, 2.3, 3.8], "optB88-vdW": [-0.3, 0.9, 3.5, 5.2, 6.3], "RPBE": [-0.24, 0.96, 2.8, 4.6, 5.8], "bonds_at_the_saddle": "C–C 2.38 Å", "log10_prefactor": 13.1}, {"step": "CHCN* + CH2C* → CH2CNCCH*", "times": "2", "rev-vdW-DF2": [-0.34, 1.24, 0.1, 2.4, 4.0], "r²SCAN+rVV10": [-0.32, 1.31, -0.5, 1.8, 3.5], "optB88-vdW": [-0.16, 1.33, -0.8, 1.6, 3.3], "RPBE": [-0.11, 1.14, 1.2, 3.3, 4.8], "bonds_at_the_saddle": "N–C 2.24 Å", "log10_prefactor": 13.3}, {"step": "CH2CNCCH* → CH2CNCCH(g)", "times": "4", "rev-vdW-DF2": [4.13, 4.13, -22.5, -14.9, -9.7], "r²SCAN+rVV10": [4.66, 4.66, -28.1, -19.5, -13.6], "optB88-vdW": [3.96, 3.96, -20.6, -13.4, -8.3], "RPBE": [2.6, 2.6, -6.2, -1.5, 1.8], "log10_prefactor": 21.4}, {"step": "2 H* → H2*", "times": "11", "rev-vdW-DF2": [0.13, 0.34, 10.7, 11.4, 11.8], "r²SCAN+rVV10": [0.29, 0.49, 9.2, 10.1, 10.7], "optB88-vdW": [0.09, 0.34, 10.7, 11.4, 11.8], "RPBE": [0.07, 0.31, 11.1, 11.7, 12.1], "bonds_at_the_saddle": "H–H 1.38 Å", "log10_prefactor": 14.4}, {"step": "H2* → H2(g)", "times": "11", "rev-vdW-DF2": [0.39, 0.39, 11.3, 11.8, 12.2], "r²SCAN+rVV10": [0.52, 0.52, 9.9, 10.7, 11.2], "optB88-vdW": [0.36, 0.36, 11.6, 12.1, 12.4], "RPBE": [0.22, 0.22, 13.0, 13.1, 13.1], "log10_prefactor": 15.3}, {"step": "Co* → Co(s)", "reaction_energy_eV": {"rev-vdW-DF2": 1.18, "r²SCAN+rVV10": 1.08, "optB88-vdW": 1.07, "RPBE": 1.26}}, {"step": "1/2 Co(s) + Si* → 1/2 CoSi2(s)", "times": "2", "reaction_energy_eV": {"rev-vdW-DF2": -0.68, "r²SCAN+rVV10": -0.55, "optB88-vdW": -0.61, "RPBE": -0.56}}]}, {"dose": "SiH3N(CH3)2", "sum": "2 SiH3N(CH3)2(g) → 2 CH3NCH2(g) + 4 H2(g) + 2 Si*", "steps": [{"step": "SiH3N(CH3)2(g) → SiH3N(CH3)2*", "times": "2", "rev-vdW-DF2": [-0.93, 0.0, 5.0, 4.9, 4.9], "r²SCAN+rVV10": [-1.09, 0.0, 5.0, 4.9, 4.9], "optB88-vdW": [-0.97, 0.0, 5.0, 4.9, 4.9], "RPBE": [0.11, 0.11, -2.1, -1.7, -1.3]}, {"step": "SiH3N(CH3)2* → SiH2N(CH3)2* + H*, with no saddle by assumption", "times": "2", "note": "Many starts of SiH3N(CH3)2* fell apart as they relaxed on the learned potential PET-MAD, so the simulation lets it split and rejoin with no saddle, beside any path that has one. DFT didn't test that.", "reaction_energy_eV": {"rev-vdW-DF2": -0.78, "r²SCAN+rVV10": -0.95, "optB88-vdW": -0.68, "RPBE": -0.63}}, {"step": "SiH2N(CH3)2* → SiHN(CH3)2* + H*", "times": "2", "rev-vdW-DF2": [0.04, 0.11, 13.0, 13.1, 13.1], "r²SCAN+rVV10": [-0.06, 0.08, 13.0, 13.1, 13.1], "optB88-vdW": [0.09, 0.15, 13.0, 13.1, 13.1], "RPBE": [-0.33, 0.0, 13.0, 13.1, 13.1], "bonds_at_the_saddle": "Si–H 2.18 Å", "log10_prefactor": 14.0}, {"step": "SiHN(CH3)2* → SiN(CH3)2* + H*", "times": "2", "rev-vdW-DF2": [-0.36, 0.18, 11.6, 11.8, 12.0], "r²SCAN+rVV10": [-0.58, 0.03, 13.0, 13.1, 13.1], "optB88-vdW": [-0.2, 0.25, 10.8, 11.2, 11.5], "RPBE": [-0.34, 0.08, 12.7, 12.8, 12.8], "bonds_at_the_saddle": "Si–H 2.28 Å", "log10_prefactor": 13.5}, {"step": "SiN(CH3)2* → N(CH3)2* + Si*", "times": "2", "rev-vdW-DF2": [0.08, 1.02, 0.7, 2.6, 3.9], "r²SCAN+rVV10": [0.09, 1.17, -0.9, 1.3, 2.8], "optB88-vdW": [-0.02, 0.94, 1.5, 3.3, 4.5], "RPBE": [0.49, 1.4, -3.3, -0.7, 1.1], "bonds_at_the_saddle": "N–Si 2.41 Å", "log10_prefactor": 11.6}, {"step": "N(CH3)2* → CH3NCH2* + H*", "times": "2", "rev-vdW-DF2": [0.29, 1.18, 1.3, 3.3, 4.7], "r²SCAN+rVV10": [0.25, 1.14, 1.8, 3.7, 5.0], "optB88-vdW": [0.23, 1.27, 0.3, 2.5, 4.0], "RPBE": [0.12, 1.19, 1.3, 3.2, 4.6], "bonds_at_the_saddle": "C–H 1.58 Å", "log10_prefactor": 13.7}, {"step": "CH3NCH2* → CH3NCH2(g)", "times": "2", "rev-vdW-DF2": [1.89, 1.89, -1.8, 1.5, 3.9], "r²SCAN+rVV10": [2.09, 2.09, -3.9, -0.2, 2.4], "optB88-vdW": [1.98, 1.98, -2.7, 0.8, 3.2], "RPBE": [1.13, 1.13, 6.4, 8.3, 9.6], "log10_prefactor": 18.2}, {"step": "2 H* → H2*", "times": "4", "values": "as above"}, {"step": "H2* → H2(g)", "times": "4", "values": "as above"}]}]}, "competing_reactions": {"fastest_steps_of_each_reactant_and_ligand": {"Co(iPr-amd)2*": [{"step": "Co(iPr-amd)2* → Co(iPr-amd)* + iPr-amd*", "values": "as above"}, {"step": "Co(iPr-amd)2* + H* → Co(iPr-amd)* + HiPr-amd*", "note": "Its top is the highest of several saddles.", "rev-vdW-DF2": [-3.0, 0.59, 7.1, 8.1, 8.9], "r²SCAN+rVV10": [-3.11, 0.73, 5.7, 6.9, 7.8], "optB88-vdW": [-2.78, 0.62, 6.8, 7.9, 8.6], "RPBE": [-3.03, 0.63, 6.8, 7.8, 8.6], "bonds_at_the_saddle": "Co–N 1.96 Å, N–H 1.52 Å", "log10_prefactor": 13.3}, {"step": "Co(iPr-amd)2* → Co(CH3CH(CH3)NC(CH2)NCH(CH3)CH3)(iPr-amd)* + H*", "rev-vdW-DF2": [-0.19, 0.56, 7.1, 8.0, 8.5], "r²SCAN+rVV10": [-0.34, 0.2, 11.0, 11.1, 11.2], "optB88-vdW": [-0.14, 0.57, 7.0, 7.8, 8.4], "RPBE": [-0.18, 0.8, 4.5, 5.8, 6.7], "bonds_at_the_saddle": "C–H 1.48 Å", "log10_prefactor": 12.9}, {"step": "Co(iPr-amd)2* → Co(iPr-amd)2(g)", "rev-vdW-DF2": [2.75, 2.75, -6.0, -1.0, 2.5], "r²SCAN+rVV10": [2.38, 2.38, -2.1, 2.2, 5.2], "optB88-vdW": [2.88, 2.88, -7.4, -2.1, 1.5], "RPBE": [-0.94, 0.0, 13.0, 13.1, 13.1], "log10_prefactor": 23.2}], "SiH3N(CH3)2*": [{"step": "SiH3N(CH3)2* → SiH2N(CH3)2* + H*, with no saddle by assumption", "values": "as above"}, {"step": "SiH3N(CH3)2* → SiH2N(CH3)2* + H*", "note": "Its top is the highest of several saddles.", "rev-vdW-DF2": [-0.78, 0.11, 11.1, 11.3, 11.4], "r²SCAN+rVV10": [-0.95, 0.19, 10.2, 10.5, 10.8], "optB88-vdW": [-0.68, 0.08, 11.4, 11.5, 11.6], "RPBE": [-0.63, 0.07, 11.6, 11.7, 11.7], "bonds_at_the_saddle": "Si–H 1.52 Å", "log10_prefactor": 12.3}, {"step": "SiH3N(CH3)2* → SiH3N(CH3)2(g)", "rev-vdW-DF2": [0.93, 0.93, 9.0, 10.5, 11.5], "r²SCAN+rVV10": [1.09, 1.09, 7.3, 9.1, 10.3], "optB88-vdW": [0.97, 0.97, 8.5, 10.1, 11.2], "RPBE": [-0.11, 0.0, 13.0, 13.1, 13.1], "log10_prefactor": 18.7}], "iPr-amd*": [{"step": "iPr-amd* → CH3CH(CH3)NCCH3* + CH3CH(CH3)N*", "values": "as above"}, {"step": "iPr-amd* → CH3CH(CH3)NC(CH2)NCH(CH3)CH3* + H*", "rev-vdW-DF2": [0.39, 1.01, 3.8, 5.3, 6.4], "r²SCAN+rVV10": [0.19, 0.97, 4.2, 5.6, 6.6], "optB88-vdW": [0.49, 1.18, 2.0, 3.8, 5.1], "RPBE": [0.95, 1.54, -1.8, 0.7, 2.4], "bonds_at_the_saddle": "C–H 1.58 Å", "log10_prefactor": 14.2}]}, "the_precursor_alone": {"about": "One dose and purge of the precursor on the clean face at 400 °C, in rev-vdW-DF2's simulation.", "gases_given_off_less_taken_up_per_nm2": {"H2(g)": 13, "HCN(g)": 2.0, "Co(iPr-amd)2(g)": -1.1, "C2H2(g)": 0.29}, "left_on_each_nm2": {"Si*": 6.9, "Co*": 3.9, "CHCC*": 2.9, "CHC(CH)N*": 1.9, "N*": 0.3, "SiN(C(CH3)(NCH(CH3)2))(CH(CH3)2)*": 0.12}, "one_of_its_routes": "Co(iPr-amd)2(g) → Co* + 3 CHC(CH)N* + HCN(g) + 2 CHCC* + 25/2 H2(g)", "steps": [{"step": "Co(iPr-amd)2(g) → Co(iPr-amd)2*", "values": "as above"}, {"step": "Co(iPr-amd)2* → Co(CH3CH(CH3)NC(CH2)NCH(CH3)CH3)(iPr-amd)* + H*", "values": "as above"}, {"step": "Co(CH3CH(CH3)NC(CH2)NCH(CH3)CH3)(iPr-amd)* → Co(iPr-amd)* + CH3CH(CH3)NC(CH2)NCH(CH3)CH3*", "note": "Its lowest proposed path had no saddle. Any further barrier is the height of a pose on that path over the lowest one.", "rev-vdW-DF2": [-2.59, 0.15, 11.0, 11.4, 11.6], "r²SCAN+rVV10": [-2.78, 0.0, 13.0, 13.1, 13.1], "optB88-vdW": [-2.3, 0.19, 10.6, 11.0, 11.3], "RPBE": [-2.26, 0.45, 7.8, 8.7, 9.4], "log10_prefactor": 12.7}, {"step": "Co(iPr-amd)* → Co* + iPr-amd*", "values": "as above"}, {"step": "CH3CH(CH3)NC(CH2)NCH(CH3)CH3* → CH3CH(CH3)NC(CH)NCH(CH3)CH3* + H*", "rev-vdW-DF2": [-0.13, 0.69, 7.4, 8.4, 9.1], "r²SCAN+rVV10": [-0.27, 0.7, 7.3, 8.4, 9.1], "optB88-vdW": [-0.05, 0.8, 6.3, 7.5, 8.4], "RPBE": [-0.04, 0.78, 6.5, 7.7, 8.5], "bonds_at_the_saddle": "C–H 1.75 Å", "log10_prefactor": 14.5}, {"step": "iPr-amd* → CH3CH(CH3)NCCH3* + CH3CH(CH3)N*", "values": "as above"}, {"step": "CH3CH(CH3)NC(CH)NCH(CH3)CH3* → CH3CH(CH3)NC(C)NCH(CH3)CH3* + H*", "rev-vdW-DF2": [-0.02, 0.39, 9.9, 10.5, 10.9], "r²SCAN+rVV10": [-0.07, 0.43, 9.5, 10.2, 10.7], "optB88-vdW": [-0.02, 0.42, 9.6, 10.3, 10.7], "RPBE": [-0.03, 0.43, 9.5, 10.2, 10.7], "bonds_at_the_saddle": "C–H 1.72 Å", "log10_prefactor": 14.0}, {"step": "CH3CH(CH3)NC(C)NCH(CH3)CH3* → CH3CH(CH3)NCC* + CH3CH(CH3)N*", "rev-vdW-DF2": [0.1, 0.75, 5.7, 7.1, 8.0], "r²SCAN+rVV10": [0.14, 0.77, 5.6, 6.9, 7.9], "optB88-vdW": [-0.04, 0.68, 6.5, 7.7, 8.6], "RPBE": [-0.18, 0.68, 6.6, 7.8, 8.6], "bonds_at_the_saddle": "C–N 2.14 Å", "log10_prefactor": 13.7}, {"step": "CH3CH(CH3)NCCH3* → CH3CH(CH2)NCCH3* + H*", "values": "as above"}, {"step": "CH3CH(CH2)NCCH3* → CH3C(CH2)NCCH3* + H*", "values": "as above"}, {"step": "CH3C(CH2)NCCH3* → CH3CNC(CH2)CH2* + H*", "values": "as above"}, {"step": "CH3CNC(CH2)CH2* → CH2C(CH2)NCCH2* + H*", "values": "as above"}, {"step": "CH2C(CH2)NCCH2* → CH2CNCCH2* + CH2*", "values": "as above"}, {"step": "CH3CH(CH3)NCC* → CH3CH(CH3)N* + C2*", "rev-vdW-DF2": [-0.35, 0.59, 7.5, 8.5, 9.3], "r²SCAN+rVV10": [-0.57, 0.56, 7.8, 8.8, 9.5], "optB88-vdW": [-0.42, 0.61, 7.3, 8.4, 9.2], "RPBE": [-0.5, 0.54, 8.1, 9.0, 9.7], "bonds_at_the_saddle": "C–N 1.92 Å", "log10_prefactor": 13.8}, {"step": "CH2CNCCH2* → CH2CNCCH* + H*", "values": "as above"}, {"step": "CH3CH(CH3)N* → CH3CH(CH2)N* + H*", "times": "3", "values": "as above"}, {"step": "CH3CH(CH2)N* → CH3CH(CH)N* + H*", "times": "3", "values": "as above"}, {"step": "CH3CH(CH)N* → CH3C(CH)N* + H*", "times": "3", "values": "as above"}, {"step": "CH2CNCCH* → CHCN* + CH2C*", "rev-vdW-DF2": [0.34, 1.58, -2.3, 0.6, 2.6], "r²SCAN+rVV10": [0.32, 1.62, -2.7, 0.3, 2.4], "optB88-vdW": [0.16, 1.48, -1.2, 1.5, 3.4], "RPBE": [0.11, 1.25, 1.3, 3.5, 5.1], "bonds_at_the_saddle": "N–C 2.24 Å", "log10_prefactor": 14.5}, {"step": "CH3C(CH)N* → CH2C(CH)N* + H*", "times": "3", "values": "as above"}, {"step": "CH2C(CH)N* → CHC(CH)N* + H*", "times": "3", "values": "as above"}, {"step": "CHCN* → CN* + CH*", "rev-vdW-DF2": [0.31, 1.22, 0.4, 2.6, 4.1], "r²SCAN+rVV10": [0.13, 1.36, -1.1, 1.3, 3.1], "optB88-vdW": [0.3, 1.19, 0.7, 2.8, 4.3], "RPBE": [0.24, 1.2, 0.6, 2.7, 4.3], "bonds_at_the_saddle": "C–C 2.38 Å", "log10_prefactor": 13.3}, {"step": "CH2C* → CHC* + H*", "rev-vdW-DF2": [0.41, 1.16, 2.1, 4.0, 5.4], "r²SCAN+rVV10": [0.14, 0.96, 4.3, 5.8, 6.9], "optB88-vdW": [0.56, 1.36, 0.0, 2.3, 3.9], "RPBE": [0.53, 1.21, 1.6, 3.6, 5.1], "bonds_at_the_saddle": "C–H 1.55 Å", "log10_prefactor": 14.3}, {"step": "CHC* → C2* + H*", "rev-vdW-DF2": [0.43, 1.29, 0.8, 3.1, 4.6], "r²SCAN+rVV10": [0.31, 1.4, -0.4, 2.0, 3.7], "optB88-vdW": [0.41, 1.31, 0.6, 2.9, 4.5], "RPBE": [0.49, 1.3, 0.7, 2.9, 4.5], "bonds_at_the_saddle": "C–H 1.61 Å", "log10_prefactor": 14.4}, {"step": "CH2* → CH* + H*", "values": "as above"}, {"step": "CN* + H* → HCN*", "rev-vdW-DF2": [-0.37, 0.52, 7.4, 8.3, 9.0], "r²SCAN+rVV10": [-0.22, 0.87, 3.7, 5.3, 6.4], "optB88-vdW": [-0.38, 0.52, 7.4, 8.3, 9.0], "RPBE": [-0.41, 0.55, 7.1, 8.1, 8.8], "bonds_at_the_saddle": "C–H 1.75 Å", "log10_prefactor": 12.9}, {"step": "HCN* → HCN(g)", "rev-vdW-DF2": [1.46, 1.46, 2.2, 4.8, 6.6], "r²SCAN+rVV10": [1.75, 1.75, -0.9, 2.2, 4.4], "optB88-vdW": [1.39, 1.39, 3.0, 5.4, 7.1], "RPBE": [0.78, 0.78, 9.4, 10.7, 11.7], "log10_prefactor": 17.6}, {"step": "C2* + CH* → CHCC*", "times": "2", "rev-vdW-DF2": [-0.5, 1.14, 1.1, 3.2, 4.7], "r²SCAN+rVV10": [-0.31, 1.44, -2.0, 0.6, 2.4], "optB88-vdW": [-0.46, 1.14, 1.2, 3.3, 4.7], "RPBE": [-0.43, 1.18, 0.7, 2.9, 4.4], "bonds_at_the_saddle": "C–C 2.26 Å", "log10_prefactor": 13.3}, {"step": "2 H* → H2*", "times": "25/2", "values": "as above"}, {"step": "H2* → H2(g)", "times": "25/2", "values": "as above"}]}, "by_thermodynamics": {"about": "Each reactant's most favourable overall reaction by itself or with the film, whatever its rate, among the calculated solids and this network's gases, by rev-vdW-DF2's free energy at 300 °C.", "Co(iPr-amd)2": {"reaction": "20 CoSi2(s) + Co(iPr-amd)2(g) → Si3N4(s) + 21 CoSi(s) + 16 SiC(s) + 17 H2(g)", "electronic energy, and free energy at 200, 300 and 400 °C with each gas at 1 bar, in eV": {"rev-vdW-DF2": [-10.47, -21.76, -23.35, -24.94], "r²SCAN+rVV10": [-9.68, -20.98, -22.57, -24.15], "optB88-vdW": [-11.3, -22.59, -24.18, -25.77], "RPBE": [-4.65, -15.94, -17.53, -19.12]}, "agreement": "The functionals agree on the sign at 300 °C, where they differ by up to 6.65 eV, or 30% of its mean size."}, "SiH3N(CH3)2": {"reaction": "7/4 CoSi2(s) + SiH3N(CH3)2(g) → 1/4 Si3N4(s) + 7/4 CoSi(s) + 2 SiC(s) + 9/2 H2(g)", "electronic energy, and free energy at 200, 300 and 400 °C with each gas at 1 bar, in eV": {"rev-vdW-DF2": [-1.85, -4.07, -4.39, -4.71], "r²SCAN+rVV10": [-1.9, -4.12, -4.44, -4.76], "optB88-vdW": [-1.97, -4.19, -4.51, -4.83], "RPBE": [-0.74, -2.96, -3.28, -3.61]}, "agreement": "The functionals agree on the sign at 300 °C, where they differ by up to 1.23 eV, or 30% of its mean size."}}, "decomposition_in_the_gas": {"method": "Single points in Gaussian bases in our DFT code, on PBE0-D3(BJ) structures, for the single steps that a search with the learned potential OrbMol-v2 found likeliest. Saddles have transition-state theory's rates, and bonds that break without one a ceiling, from rejoining at every collision. The rates are for 10 Pa of the vapour in 100 Pa of N2, and are forward ones alone, so less is lost where the products rejoin. Surfaces, chains and routes of several steps aren't counted, and can be far faster. Against 5 measured rates of silanes' and aluminium alkyls' eliminations at high pressure, the rates were off by a mean factor of 18.1 in ωB97M-V, 19.8 in PBE0-D3(BJ) and 86.0 in r²SCAN-D4. As free-energy barriers, in ωB97M-V, 8 differences between them of over 0.2 eV (0.68 on average) were 29% off, and 100% had the right sign. So ωB97M-V missed our pass mark (tenfold, with differences under 50% off and 85% right in sign). No transition metal's rate was checked, nor the slowing at low pressure. These rates aren't in the simulation.", "Co(iPr-amd)2": {"fastest_at_400_°C": "Co(iPr-amd)2 → CoH(iPr-amd) + CH3CH(CH3)NC(CH3)NC(CH3)CH3", "log10 of the calculated channels' forward rate per second at 200, 300 and 400 °C": {"ωB97M-V": [-5.5, -2.3, 0.0], "PBE0-D3(BJ)": [-6.2, -1.9, 0.3], "r²SCAN-D4": [-5.7, -0.9, 1.3], "ωB97M(2)": [-6.5, -2.5, -0.1]}}, "SiH3N(CH3)2": {"fastest_at_400_°C": "SiH3N(CH3)2 → SiHN(CH3)2 + H2", "log10 of the calculated channels' forward rate per second at 200, 300 and 400 °C": {"ωB97M-V": [-14.8, -9.8, -6.3], "PBE0-D3(BJ)": [-13.4, -8.7, -5.3], "r²SCAN-D4": [-12.9, -8.3, -4.9], "ωB97M(2)": [-15.8, -10.6, -7.0], "CCSD(T)": [-15.0, -10.0, -6.5]}}}}, "simulated_growth": {"about": "Simulated every 25 °C. Growth is the metal's atoms a nm² in the last cycle, and counts from 0.15. It's unlimited, as in chemical vapour deposition, if it's over 30 or if a dose of the precursor by itself still deposits over a quarter as much after 200 to 1,900 s of it, on the shared steps, which lack any traps or routes that this cycle's add. That deposit may then still be changing, by tenfold or more. What one reactant deposits otherwise is named at about that share, and etching is a net loss of the metal. Such rates assume an endless supply of gas. Self-limited growth needn't be saturated, since the cycle may clear the residues that stop a reactant by itself. A window is where growth is self-limited, the metal's share of the deposit is within 9 at.% of the film's, the precursor doesn't go on depositing with its residues, and no foreign solid is named. One is named only if it's favoured at the end of every dose (in unlimited growth, of the precursor's), among the elements and the incomplete set of compounds, nearly all binary, that were calculated. The face also has to hold over one atom a nm² of each of its foreign elements, even if only in whole ligands, so a solid may be favoured within a window too. Of several, the one that gains most for each of its atoms is named, though another may be more stable. All four functionals put every checked deposition from a halide, a carbonyl or RuO4 too far uphill, by about half of its enthalpy's mean size, so a lack of growth, or etching, may be false even where they agree.", "doubt": "As the precursor lands, a ligand already lets go of much of its hold on the metal, so its binding includes that, and its first barriers aren't those of the whole molecule. Whether a search finds such a form is partly chance, and can make similar precursors' binding differ by over 2 eV. The precursor's carbon has no sink in the model's main runs, so any that stays shuts the face, and limits the growth by assumption. A lack of deposition by the precursor alone, or a window's upper end, is therefore no sign that it's stable. In the other limit, if its carbon can also become graphite with no barrier, which may be too easy, the precursor alone first goes on depositing at 375 °C in rev-vdW-DF2. Only bare C atoms and chains become graphite, so any other fragments can jam the face, and delay that by over 100 K. Each functional takes free Co(iPr-amd)2 at its own lowest spin, with 1 unpaired electron in rev-vdW-DF2, but 3 in r²SCAN+rVV10 and 3 in RPBE. On the face they all began from rev-vdW-DF2's spin, so one that favours another may bind it too weakly, by up to several tenths of an eV.", "rev-vdW-DF2": {"outcomes": {"50 to 300 °C": "no growth of CoSi2, with solid C favoured", "325 to 350 °C": "no growth of CoSi2, with solid Si3N4 favoured", "375 to 650 °C": "no growth of CoSi2, with solid C favoured"}, "°C": [100, 150, 200, 250, 300, 350, 400], "Co in a cycle": [0, 0, 0, 0, 0, 0, 0], "Si in a cycle": [0, 0, 0, 0, 0, 0, 0], "Co from the precursor alone, with no sink for its carbon": [0, 0, 0, 0, 0, 0, 0], "Co from the precursor alone, if its residues can form solids, and its carbon graphite, with no barrier": [0, 0, 0, 0, 0, 0.015, 0.95], "still_changing_in_the_last_cycle": "150 and 400 °C", "C left in broken ligands by its first dose": [29, 27, 22, 21, 21, 19, 15], "at_400_°C_where_the_cycles_give_no_growth": {"left_on_each_nm2": {"Si*": 15, "CHCC*": 5.2, "CHC(CH)N*": 0.055}, "most_limiting_step": "The face is still slowly filling with C, of which the doses remove less than they bring."}}, "r²SCAN+rVV10": {"outcomes": {"50 to 300 °C": "no growth of CoSi2, with solid C favoured", "325 to 425 °C": "no growth of CoSi2, with solid Si3N4 favoured", "450 °C": "no growth of CoSi2, with solid SiC favoured", "475 to 650 °C": "no growth of CoSi2, with solid C favoured"}, "°C": [100, 150, 200, 250, 300, 350, 400], "Co in a cycle": [0, 0, 0, 0, 0, 0, 0], "Si in a cycle": [0, 0.0063, 0, 0, 0, 0, 0], "Co from the precursor alone, with no sink for its carbon": [0, 0, 0, 0, 0, 0, 0], "Co from the precursor alone, if its residues can form solids, and its carbon graphite, with no barrier": [0, 0, 0, 0, 0, 0, 0.041], "still_changing_in_the_last_cycle": "450 °C", "C left in broken ligands by its first dose": [15, 14, 13, 13, 14, 13, 14], "at_400_°C_where_the_cycles_give_no_growth": {"left_on_each_nm2": {"Si*": 15, "CHCC*": 2.4, "CHC(CH)N*": 2.3, "N*": 0.12}, "most_limiting_step": "None was confirmed. Making Co(iPr-amd)2* → Co(iPr-amd)* + iPr-amd* ten times faster both ways raises the growth a few cycles later from 9.1e-08 to 7.8e-07, the most of 37 tried that pile up no residue, but that gain fades. Over the last 20 of 200 more cycles the mean growth is 0.00013 with that haste, and 0.00015 without. No other step was followed so long."}}, "optB88-vdW": {"outcomes": {"50 to 300 °C": "no growth of CoSi2, with solid C favoured", "325 °C": "no growth of CoSi2, with solid Si3N4 favoured", "350 to 650 °C": "no growth of CoSi2, with solid C favoured"}, "°C": [100, 150, 200, 250, 300, 350, 400], "Co in a cycle": [0, 0, 0, 0, 0, 0, 0], "Si in a cycle": [0, 0, 0, 0, 0, 0, 0], "Co from the precursor alone, with no sink for its carbon": [0, 0, 0, 0, -0.0059, 0, 0], "Co from the precursor alone, if its residues can form solids, and its carbon graphite, with no barrier": [0, 0, 0, 0, 0, 0.45, 2.4], "C left in broken ligands by its first dose": [29, 28, 27, 20, 24, 21, 17], "at_400_°C_where_the_cycles_give_no_growth": {"left_on_each_nm2": {"Si*": 15, "CHCC*": 5.2, "C2*": 0.078}, "most_limiting_step": "The face is still slowly filling with C, of which the doses remove less than they bring."}}, "RPBE": {"outcomes": {"50 °C": "no growth of CoSi2", "75 °C": "no growth of CoSi2, with solid SiC favoured", "100 °C": "no growth of CoSi2, with solid Si3N4 favoured", "125 to 200 °C": "no growth of CoSi2, with solid C favoured", "225 °C": "no growth of CoSi2", "250 to 425 °C": "no growth of CoSi2, with solid C favoured", "450 to 650 °C": "no growth of CoSi2"}, "°C": [100, 150, 200, 250, 300, 350, 400], "Co in a cycle": [0.045, 0, 0.0072, 0, 0, 0, 0], "Si in a cycle": [0.091, 0, 0.014, 0.0074, 0.006, 0.0057, 0.0056], "Co from the precursor alone, with no sink for its carbon": [0, 0, 0, 0, 0, 0, "etches all within reach"], "Co from the precursor alone, if its residues can form solids, and its carbon graphite, with no barrier": [0, 0, 0, 0, 0, 0, 0], "still_changing_in_the_last_cycle": "75 to 100 and 200 to 250 °C", "C left in broken ligands by its first dose": [0, 0, 0, 0, 0, 0, 0], "at_400_°C_where_the_cycles_give_no_growth": {"left_on_each_nm2": {"Si*": 15, "Co*": 1.9, "C2*": 0.63}, "most_limiting_step": "None was confirmed. Making SiH3N(CH3)2* → SiH2N(CH3)2* + H* ten times faster both ways raises the growth a few cycles later from 0.0026 to 0.016, the most of 14 tried that pile up no residue, but that gain fades. Over the last 20 of 200 more cycles the mean growth is 0.0013 with that haste, and 0.00098 without. No other step was followed so long."}}, "rev-vdW-DF2, if every adsorbate crowds every other": {"50 to 650 °C": "no growth of CoSi2, with solid C favoured"}}, "one_simulated_cycle": {"about": "Cycle 100 of rev-vdW-DF2's simulation at 400 °C, on each nm². Only the largest amounts are given.", "doses": [{"dose": "Co(iPr-amd)2", "gases_given_off_less_taken_up": {"H2(g)": 0.01}, "left_after_its_purge": {"Si*": 15, "CHCC*": 5.2, "CHC(CH)N*": 0.06}, "change_in_solids": {}}, {"dose": "SiH3N(CH3)2", "gases_given_off_less_taken_up": {"H2(g)": 0.0073, "HCN(g)": 0.0066}, "left_after_its_purge": {"Si*": 15, "CHCC*": 5.2, "CHC(CH)N*": 0.055}, "change_in_solids": {}}], "atoms_still_piling_up_in_each_cycle": {"C": 0.0052}}, "simulated_window_up_to_400_°C": {"rev-vdW-DF2": "none", "r²SCAN+rVV10": "none", "optB88-vdW": "none", "RPBE": "none", "agreement": "No functional has one.", "rev-vdW-DF2, if every adsorbate crowds every other": "none"}}